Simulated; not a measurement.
{"material": "amorphous SiO₂/largely crystalline HfO₂ with an oxide layer of 50% Na and 50% Ti", "family": "dipole layers between amorphous silica and largely crystalline hafnia", "design": {"dopant": "Ti", "codopant": "Na", "share": 50}, "added_cations_1e14_per_cm2": {"Na": 3.63, "Ti": 3.63}, "method": "Learned potentials made this structure. NEP89 quenched the two films, and PET-MAD relaxed them, and then, with every mass set to 25 u, melted the middle of the stack at 5000 K, held it at 3200 K for 4.5 ps, cooled it to 1400 K in 9 ps and then to 100 K, and relaxed it. r²SCAN at 500 eV (PAW, Γ point, dipole correction) then relaxed it for up to 12 steps, towards 0.12 eV/Å. Atoms tagged 0 stayed where the potentials put them, and those tagged 2 moved as one body. The undoped stacks' and crystalline oxides' values were calculated beforehand in the DFT code, with the same PAW files. A threshold shift is the vacuum step of a blank, which is the same stack with a layer of HfO₂, less this stack's.", "check_against_measurements": "This method missed its check: for six elements, differences between mean shifts were 0.32 V off, where 0.25 was allowed and predicting no change gives 0.44. That supports a large change's direction, and not its size. The other quantities are unchecked. No measured shift was compared for Na. Measured with Ti alone, in other stacks: about +0.25 V for 1 nm of its oxide (Maeng et al., Applied Physics Letters 96, 082905, 2010).", "limits": "There is no silicon channel, gate metal or fixed charge, and the layer was put at the interface by hand. The potentials have no explicit long-range electrostatics. PET-MAD's energies favour large dipoles more than r²SCAN's do, so it probably exaggerates differences between layers. The slab's free faces can set its gap. The melt's height is fixed by an assumed volume for each oxide, which the added thickness mostly repeats.", "note": "This is one small glass. Its step scatters from glass to glass by 0.6 to 1.2 V, depending on the layer, so only the mean of many is a prediction. A state's shares are as the DFT code divides it among the atoms, and another division would give other shares.", "zero_of_the_shifts": "The blank only adds HfO₂ to HfO₂, which should shift nothing, yet its vacuum step lies 0.26 ± 0.05 V from that of the stack with no layer, for an unknown cause. So the zero of these shifts is unsure by about that much, and those from the blank were mostly more negative than the measured ones.", "threshold_shift_of_all_cells_V": {"mean": -0.97, "standard_error": 0.075, "cells": 127, "mean_from_the_stack_with_no_layer": -0.704}, "r2SCAN": {"vacuum_step_hafnia_less_silica_eV": -1.118, "slab_gap_eV": 3.069, "highest_filled_state_shares": {"Si": 0.04, "O": 0.93, "Hf": 0.0, "Ti": 0.0, "Na": 0.02}, "lowest_empty_state_shares": {"Si": 0.0, "O": 0.23, "Hf": 0.08, "Ti": 0.69, "Na": 0.0}, "threshold_shift_V": -0.422, "largest_force_left_eV_per_angstrom": 0.07, "dopants": {"Na": {"effective_coordination_number": 3.89, "oxygen_bond_angstrom": 2.393, "share_of_its_oxygens_on_Si": 0.57, "share_of_its_oxygens_on_Hf": 0.36}, "Ti": {"effective_coordination_number": 4.14, "oxygen_bond_angstrom": 1.877, "share_of_its_oxygens_on_Si": 0.24, "share_of_its_oxygens_on_Hf": 0.71}}, "Si_O_Si_bridges": 43, "oxygens_on_one_Si": 10, "O_O_bonds": 0}, "structure_from_the_learned_potentials": {"cell_angstrom": [10.5, 10.5, 29.0], "elements": "Si O Si O O O O Si Si Si O Si Si O O O O O Si O O O Si Si O O Si O O Si Si O Si O O O O O Si O O Si O O O O O Si Si O O O O Si Si O O O O O O Si Si O O O O Si O Si O O O Hf Hf O Hf Hf O Hf Hf O O O O O O O O O Hf Hf Hf O O O O O O O Hf Hf Hf Hf O O O O Hf O O O Hf O O Hf O O O O O Hf O O O O O Hf O O O O Hf O Hf Hf Hf Hf O O O O O Hf O Ti O O O O O O Na Na Na Ti Ti Na Ti O O O", "tags": "111110010000110110011101010101100001001110000101001011000001110010111011222111211211211111222111121211121212111112122212112122121112111112111221111111111111111111", "positions_angstrom": [[6.446, 6.751, 9.796], [8.278, 1.649, 12.566], [1.762, 4.228, 10.645], [10.211, 7.709, 15.256], [7.008, 0.611, 9.453], [4.228, 0.771, 6.109], [3.615, 0.023, 8.463], [8.401, 2.859, 11.454], [8.544, 1.323, 6.225], [1.654, 8.799, 6.729], [7.317, 7.693, 6.206], [6.32, 3.353, 6.261], [6.807, 5.242, 12.426], [7.411, 2.999, 10.193], [10.498, 6.438, 8.65], [6.415, 5.58, 10.89], [8.12, 4.228, 12.344], [3.289, 8.769, 6.56], [4.272, 9.977, 7.078], [7.343, 8.023, 10.335], [0.7, 8.821, 19.368], [5.58, 4.643, 13.289], [1.027, 1.058, 5.94], [6.284, 2.131, 9.338], [3.034, 5.487, 8.126], [3.699, 6.944, 12.979], [7.544, 6.204, 6.849], [0.665, 5.368, 11.025], [8.376, 9.32, 8.089], [1.294, 7.321, 15.377], [7.194, 8.21, 13.349], [3.107, 3.1, 7.235], [0.102, 6.146, 7.07], [7.594, 2.522, 5.676], [7.888, 10.376, 5.809], [3.362, 9.793, 12.169], [9.104, 5.886, 6.542], [1.35, 9.315, 8.271], [0.717, 1.684, 11.186], [9.266, 10.086, 10.297], [9.877, 2.552, 10.773], [2.081, 4.222, 7.77], [1.308, 1.248, 7.546], [0.946, 4.78, 6.763], [2.177, 1.953, 5.162], [1.769, 2.902, 11.573], [8.712, 1.345, 7.869], [8.747, 8.655, 10.953], [7.343, 9.203, 6.809], [6.665, 4.953, 6.268], [4.274, 9.51, 15.308], [1.139, 9.95, 5.682], [4.939, 2.046, 10.135], [3.4, 6.199, 9.565], [8.544, 0.18, 8.993], [5.803, 9.532, 7.201], [6.145, 2.661, 7.739], [0.892, 7.412, 6.421], [7.179, 6.339, 8.427], [7.636, 5.722, 15.709], [1.412, 3.714, 9.148], [9.603, 1.218, 13.471], [2.012, 0.276, 8.657], [4.918, 3.121, 5.424], [2.16, 7.202, 9.949], [10.025, 1.533, 5.58], [1.494, 0.799, 10.076], [0.596, 6.74, 10.119], [3.247, 4.94, 10.651], [3.613, 2.255, 5.935], [4.823, 7.0, 9.537], [7.462, 8.501, 14.924], [2.193, 9.729, 21.989], [9.199, 8.058, 23.119], [0.46, 5.621, 21.511], [0.291, 6.183, 19.536], [9.209, 2.71, 20.964], [6.006, 9.166, 16.266], [9.209, 4.632, 22.017], [3.696, 5.405, 14.166], [5.541, 7.853, 19.385], [7.45, 6.813, 23.247], [3.958, 2.867, 17.297], [7.557, 1.25, 20.726], [5.697, 1.666, 22.694], [2.09, 1.097, 15.112], [8.834, 7.734, 17.538], [1.873, 7.745, 16.894], [0.252, 10.084, 16.754], [5.914, 2.122, 19.066], [3.94, 0.33, 22.526], [7.441, 0.33, 22.538], [5.697, 8.066, 23.113], [1.992, 2.036, 19.036], [3.963, 3.688, 20.408], [0.311, 0.766, 12.438], [2.603, 10.448, 17.857], [3.952, 9.252, 23.829], [3.707, 8.531, 19.271], [9.2, 1.662, 22.71], [0.67, 0.259, 18.764], [1.428, 2.892, 14.966], [2.305, 9.896, 15.971], [3.96, 5.625, 21.51], [6.275, 4.731, 17.874], [2.199, 1.666, 22.692], [7.762, 10.09, 16.767], [2.188, 7.159, 21.313], [0.31, 4.273, 18.394], [3.972, 1.203, 20.658], [8.929, 4.858, 17.858], [4.238, 6.088, 19.483], [2.233, 2.717, 20.946], [5.71, 4.638, 22.006], [9.211, 10.293, 18.967], [0.439, 0.328, 22.536], [5.69, 7.158, 21.307], [3.949, 6.811, 23.25], [7.499, 2.224, 17.13], [0.445, 9.248, 23.838], [7.42, 6.61, 13.06], [7.328, 0.543, 18.565], [7.439, 9.251, 23.838], [2.183, 5.271, 18.22], [2.209, 4.636, 22.008], [0.45, 6.807, 23.256], [7.468, 3.775, 20.386], [7.465, 5.622, 21.509], [0.5, 3.751, 20.465], [5.753, 8.779, 12.995], [0.808, 3.454, 16.705], [5.698, 9.731, 21.977], [3.969, 1.331, 18.508], [7.102, 9.169, 19.535], [4.147, 4.762, 17.79], [9.011, 8.222, 19.449], [5.716, 2.75, 20.981], [2.196, 8.061, 23.118], [5.421, 10.434, 17.785], [7.459, 6.564, 19.602], [0.373, 1.146, 20.717], [9.202, 7.155, 21.311], [9.193, 9.725, 21.992], [2.112, 7.334, 18.982], [10.161, 2.611, 14.114], [9.288, 9.29, 15.882], [10.044, 7.696, 10.864], [8.382, 8.933, 12.488], [5.969, 7.534, 17.383], [2.038, 8.501, 14.481], [1.669, 5.852, 14.84], [9.343, 0.036, 14.523], [6.509, 3.748, 15.38], [4.167, 2.869, 12.003], [9.362, 5.734, 14.229], [7.632, 3.503, 18.302], [3.843, 8.742, 13.368], [4.95, 10.287, 10.645], [7.615, 6.233, 17.308], [2.928, 3.63, 13.89], [4.32, 5.528, 16.009], [9.362, 2.602, 18.93]]}, "structure_after_r2SCAN": {"cell_angstrom": [10.5, 10.5, 29.0], "elements": "Si O Si O O O O Si Si Si O Si Si O O O O O Si O O O Si Si O O Si O O Si Si O Si O O O O O Si O O Si O O O O O Si Si O O O O Si Si O O O O O O Si Si O O O O Si O Si O O O Hf Hf O Hf Hf O Hf Hf O O O O O O O O O Hf Hf Hf O O O O O O O Hf Hf Hf Hf O O O O Hf O O O Hf O O Hf O O O O O Hf O O O O O Hf O O O O Hf O Hf Hf Hf Hf O O O O O Hf O Ti O O O O O O Na Na Na Ti Ti Na Ti O O O", "tags": "111110010000110110011101010101100001001110000101001011000001110010111011222111211211211111222111121211121212111112122212112122121112111112111221111111111111111111", "positions_angstrom": [[6.522, 6.8, 9.822], [8.455, 1.758, 12.65], [1.85, 4.256, 10.652], [10.632, 7.907, 15.314], [7.017, 0.623, 9.46], [4.228, 0.771, 6.109], [3.615, 0.023, 8.463], [8.528, 2.901, 11.46], [8.544, 1.323, 6.225], [1.654, 8.799, 6.729], [7.317, 7.693, 6.206], [6.32, 3.353, 6.261], [7.051, 5.34, 12.46], [7.484, 2.982, 10.231], [10.498, 6.438, 8.65], [6.55, 5.671, 10.954], [8.335, 4.318, 12.279], [3.289, 8.769, 6.56], [4.272, 9.977, 7.078], [7.436, 8.072, 10.353], [1.229, 9.08, 19.423], [5.872, 4.734, 13.372], [1.027, 1.058, 5.94], [6.328, 2.164, 9.35], [3.034, 5.487, 8.126], [4.037, 7.077, 13.033], [7.544, 6.204, 6.849], [0.757, 5.404, 11.03], [8.376, 9.32, 8.089], [1.714, 7.54, 15.471], [7.504, 8.292, 13.439], [3.107, 3.1, 7.235], [0.102, 6.146, 7.07], [7.594, 2.522, 5.676], [7.888, 10.376, 5.809], [3.674, 9.927, 12.258], [9.104, 5.886, 6.542], [1.35, 9.315, 8.271], [0.82, 1.726, 11.186], [9.331, 10.132, 10.268], [9.977, 2.567, 10.748], [2.081, 4.222, 7.77], [1.308, 1.248, 7.546], [0.946, 4.78, 6.763], [2.177, 1.953, 5.162], [1.867, 2.941, 11.587], [8.712, 1.345, 7.869], [8.858, 8.698, 10.948], [7.343, 9.203, 6.809], [6.665, 4.953, 6.268], [4.696, 9.703, 15.38], [1.139, 9.95, 5.682], [4.975, 2.115, 10.128], [3.461, 6.214, 9.542], [8.544, 0.18, 8.993], [5.803, 9.532, 7.201], [6.145, 2.661, 7.739], [0.892, 7.412, 6.421], [7.179, 6.339, 8.427], [8.222, 5.886, 15.762], [1.459, 3.724, 9.168], [9.81, 1.344, 13.521], [2.012, 0.276, 8.657], [4.918, 3.121, 5.424], [2.222, 7.228, 9.904], [10.025, 1.533, 5.58], [1.566, 0.813, 10.086], [0.664, 6.754, 10.091], [3.328, 4.974, 10.64], [3.613, 2.255, 5.935], [4.892, 7.003, 9.541], [7.836, 8.602, 14.994], [2.778, 9.961, 22.04], [9.784, 8.29, 23.17], [1.045, 5.853, 21.562], [0.858, 6.412, 19.592], [9.792, 2.94, 21.02], [6.438, 9.344, 16.323], [9.794, 4.864, 22.067], [4.032, 5.544, 14.218], [6.082, 8.071, 19.436], [8.035, 7.045, 23.298], [4.564, 3.085, 17.378], [8.133, 1.48, 20.779], [6.283, 1.898, 22.744], [2.51, 1.307, 15.115], [9.358, 7.98, 17.594], [2.318, 7.974, 16.968], [0.707, 10.292, 16.781], [6.475, 2.333, 19.124], [4.526, 0.562, 22.577], [8.027, 0.562, 22.588], [6.282, 8.298, 23.163], [2.545, 2.315, 19.088], [4.547, 3.913, 20.466], [0.449, 0.827, 12.454], [3.082, 10.711, 17.888], [4.537, 9.484, 23.88], [4.24, 8.746, 19.324], [9.785, 1.894, 22.76], [1.163, 0.522, 18.809], [1.717, 3.04, 14.941], [2.76, 10.133, 16.018], [4.545, 5.857, 21.56], [6.858, 4.934, 17.899], [2.784, 1.898, 22.742], [8.188, 10.245, 16.838], [2.774, 7.391, 21.363], [0.9, 4.482, 18.436], [4.533, 1.43, 20.71], [9.508, 5.083, 17.934], [4.855, 6.293, 19.544], [2.814, 2.959, 21.008], [6.295, 4.87, 22.057], [9.724, 10.521, 18.996], [1.024, 0.56, 22.587], [6.276, 7.39, 21.358], [4.535, 7.043, 23.301], [8.091, 2.414, 17.204], [1.03, 9.48, 23.888], [7.699, 6.69, 13.109], [7.828, 0.73, 18.62], [8.024, 9.483, 23.888], [2.763, 5.498, 18.287], [2.794, 4.868, 22.058], [1.035, 7.039, 23.307], [8.054, 4.003, 20.435], [8.05, 5.854, 21.56], [1.079, 3.986, 20.532], [6.074, 8.883, 13.104], [1.306, 3.653, 16.722], [6.284, 9.963, 22.028], [4.5, 1.547, 18.574], [7.647, 9.382, 19.632], [4.717, 4.984, 17.845], [9.55, 8.451, 19.51], [6.304, 2.98, 21.035], [2.781, 8.293, 23.168], [5.907, 10.609, 17.883], [8.042, 6.783, 19.655], [0.946, 1.365, 20.767], [9.788, 7.387, 21.362], [9.778, 9.957, 22.042], [2.628, 7.581, 19.031], [10.421, 2.722, 14.143], [9.735, 9.47, 15.988], [10.144, 7.735, 10.833], [8.63, 9.003, 12.501], [6.498, 7.722, 17.446], [2.443, 8.71, 14.563], [2.076, 6.069, 14.946], [9.612, 0.182, 14.599], [6.908, 3.98, 15.52], [4.321, 2.943, 12.041], [9.808, 6.009, 14.151], [8.223, 3.703, 18.358], [4.19, 8.877, 13.445], [5.01, 10.358, 10.568], [8.18, 6.432, 17.35], [3.153, 3.835, 13.844], [4.796, 5.666, 16.026], [9.977, 2.817, 18.983]]}, "run_times": ["melt and quench of 2 cells with the learned potential PET-MAD, 64 runs (162 atoms): 1,758 to 5,861 s each on 4 vCPUs (AMD EPYC, Intel Xeon).", "r²SCAN relaxation, 127 runs (162 atoms): 90 to 885 s each on 16 vCPUs (AMD EPYC, Intel Xeon).", "HSE06 single point, 4 runs (162 atoms): 445 to 780 s each on 16 vCPUs (AMD EPYC, Intel Xeon)."]}